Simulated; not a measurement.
{"formula": "Rb3H2(BH4)", "space_group": "Cmc2_1", "property": "band gap", "method": {"name": "HSE06, without phonons or spin–orbit coupling, but for the values that name the coupling", "program": "dft", "known_error": "In our tests on crystals other than halides to which it gave 4 to 6 eV, HSE06 missed 14 measured band gaps by 0.4 eV on average, nearly always too narrow, and 28 edges of absorption by as much, either way."}, "notes": ["HSE06's band edges were sought on its k-mesh, at points where the ground state's bands lie at or near their edges, and where its own levels pointed to a narrower gap. So a place that symmetry doesn't fix is usually taken from those bands, and is only rough.", "Coordinates of k are in the reciprocal axes of the conventional cell."], "values": {"band_gap_eV": 4.51, "gap_type": "indirect", "valence_top_at": "Γ", "conduction_bottom_at": "near k = (0, 0.64, 0)", "least_direct_gap_eV": 4.61, "least_direct_gap_at": "near k = (0, 0.72, 0)", "band_gap_with_spin_orbit_eV": 4.51}, "structure": {"cell": {"a": 12.436, "b": 8.317, "c": 7.564}, "sites": [["Rb", "4a", 0, 0.0211, 0], ["Rb", "8b", 0.1844, 0.413, 0.4262], ["B", "4a", 0, 0.335, 0.7619], ["H", "4a", 0, 0.3615, 0.9207], ["H", "4a", 0, 0.4628, 0.6814], ["H", "8b", 0.0807, 0.2571, 0.7251], ["H", "8b", 0.1675, 0.1152, 0.2421]], "relaxed_in": "r²SCAN", "starting_structure": "a calculated one from the Alexandria database"}, "ground_state": {"method": "r²SCAN", "program": "dft", "energy_above_hull_meV_per_atom": 26, "band_gap_eV": 3.88, "magnetic_order": "none"}, "notes_on_the_results": {"notes": ["Spin–orbit coupling doesn't change the gap in r²SCAN on this structure, and so is taken not to change HSE06's."]}, "run_times": {"this_property": ["HSE06 single point with band energies (20 atoms, 3×3×3 k-mesh, bands at 7 k-points): 29 s on 16 vCPUs (Intel Xeon).", "r²SCAN+SOC single point with band energies (20 atoms, 3×3×3 k-mesh, with a search for the band edges over many further k-points): 58 s on 16 vCPUs (Intel Xeon).", "Together these used 23 vCPU-minutes.", "Of these, the runs added for a study of the band edges with spin–orbit coupling (methods run: r²SCAN+SOC) used 15 vCPU-minutes.", "A calculation may also rest on runs that weren't added for it."]}}